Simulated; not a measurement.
{"formula": "AgGaS2", "space_group": "I-42d", "property": "point defect", "of": {"defect": "Co on Ga's site"}, "method": {"name": "HSE06 supercell at one k-point, with the atoms held where r²SCAN left them after a search in PBEsol, and corrected for its size", "program": "VASP 6.6.1, with our DFT code for the band gap and the permittivities, and pydefect 0.10.1 for the correction", "known_error": "Twelve levels of V to Ni in five semiconductors, none an oxide or halide, lay 0.2 eV too near the valence band on average and up to 0.75."}, "notes": ["Charges from +2 to −2 were calculated, in a supercell of 48 atoms whose images lie 10.5 Å apart. There, at one mean-value k-point, away from Γ, VASP relaxed 22 defect structures with PBEsol, and then, with r²SCAN, the best at each charge that the defect held. A relaxation stops, often at its first step in the second functional, once it is predicted to gain under 4 meV more in the first or 8 meV in the second, and that gain is counted. One that runs out of steps may have up to 50 meV left. The size correction (after Kumagai and Oba) uses a static permittivity of 9.0 to 9.1 by axis.", "Where Co has a partly filled d or f shell, its levels are less sure, since its structures and spins are r²SCAN's, and a hybrid too can misplace such a shell.", "An electron that might trap itself beside it wasn't sought. Only the nearest neighbours are listed, so longer bonds may be left out.", "The remaining notes are on the crystal's structure and ground state.", "r²SCAN puts Cu's and Ag's filled d levels too high, so such a compound's gap is typically 0.6 to 1.1 eV too narrow, and can close."], "values": {"host_band_gap_eV": 2.25, "stable_charges": [0, -1], "transition_levels": [{"charges": "0/-1", "above_valence_band_eV": 0.31, "below_conduction_band_eV": 1.94}]}, "structure": {"cell": {"a": 5.756, "c": 10.391}, "sites": [["Ag", "4a", 0, 0, 0], ["Ga", "4b", 0, 0, 0.5], ["S", "8d", 0.2893, 0.25, 0.125]], "relaxed_in": "r²SCAN", "starting_structure": "a measured one from the Crystallography Open Database"}, "ground_state": {"method": "r²SCAN", "program": "our DFT code", "energy_above_hull_meV_per_atom": 0, "magnetic_order": "none"}, "notes_on_the_results": {"notes": ["VASP then ran HSE06 on four of the defect's structures and on the perfect cell, with the atoms held. Those are the states that were stable in r²SCAN or might become so, and the hybrid hasn't tested any other charge. The valence-band top is the perfect cell's highest level, moved by r²SCAN's step from its k-point to the true top, and the gap of 2.2 eV is HSE06's by our DFT code.", "As the Fermi level rises through the gap, the defect's charge goes from 0 to −1. (0/−1) lies 0.31 eV above the valence-band top and 1.94 eV below the conduction-band bottom. No positive state was found to be stable in the gap (though the crossing (+1/0) lies only 0.13 eV inside the valence band).", "Counting from the valence-band top, the study from r²SCAN's energies, in the same gap, has (0/−1) at 0.89 eV.", "At a charge of 0, with four unpaired electrons and 75% of the atoms' spin on one Co, it has 4 S at 2.23 Å, where Ga had 4 S at 2.29 Å. At a charge of −1, with three unpaired electrons and 91% of the atoms' spin on one Co, it has 4 S at 2.26 Å, where Ga had 4 S at 2.29 Å."]}, "run_times": {"this_property": ["Our DFT code, r²SCAN single point (8 atoms, 75 k-points): 6 s on 4 vCPUs (AMD EPYC).", "Our DFT code, HSE06 single point with band energies (8 atoms, 75 k-points, bands at 1 k-point): 32 s on 16 vCPUs (AMD EPYC).", "Our DFT code, r²SCAN single point with band energies (8 atoms, 5×5×5 k-mesh, bands at 4 k-points): 8 s on 4 vCPUs (AMD EPYC).", "Our DFT code, r²SCAN DFPT Γ-point phonons, permittivity and Born charges with their ground state (8 atoms, 5×5×5 k-mesh, further k-points of its own for the field's response): 34 s on 16 vCPUs (AMD EPYC).", "pydefect, finite-size charge corrections, 29 runs: 2 to 3 s each on 4 vCPUs, summing to 61 s.", "Its runs, timed or not, include those on the perfect crystal, and the semilocal search for the defect's structures."]}}